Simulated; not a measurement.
{"formula": "PdPt2F9", "space_group": "C2", "property": "relaxed structure and formation energy", "method": {"name": "r²SCAN", "program": "our DFT code", "known_error": "On oxides and halides in our tests, it missed measured formation enthalpies by 0.07 eV per atom and volumes by 1% on average. Its competing phases and elements may have used any of our builds. Put on one zero, their energies agreed within 0.13 meV per atom in nine of ten, but about one magnetic run in fifty ended in another state."}, "notes": ["A learned potential took the relaxation's first steps, and DFT finished it. No distortion of lower symmetry was looked for, except any that an order of spins or orbitals brings, so the crystal may be unstable against one.", "The values with spin–orbit coupling rest on a further run, with no atom moved and the spins started along c. All the others leave it out. In our tests on six compounds, our DFT code and VASP differed by 0.01 eV per atom on average in the coupling's effect on the formation energy.", "The hull is built from a list of measured and predicted phases of these elements, in the same method. Most of those were relaxed by a learned potential and then loosely by DFT, which in a few left the potential's cell as it was.", "In our tests the cohesive energies of 22 transition metals missed by 0.4 eV per atom on average, and a compound carries its elements' errors in proportion.", "A label such as F1 counts that element's sites, in the structure's order.", "The formation energy is relative to fcc Pd (ferromagnetic in r²SCAN, unlike the real metal; the moments lower that metal by about 10 meV per Pd atom), fcc Pt and F₂ molecules.", "Our list of phases has no other structure of this formula, so none was compared.", "r²SCAN can choose the wrong magnetic order, or give one to a crystal that really has none."], "caution": "Some of these results are doubtful; see the notes after them.", "structure": {"cell": {"a": 8.879, "b": 4.937, "c": 7.528, "beta": 92.85}, "sites": [["Pd", "2a", 0, 0, 0], ["Pt", "4c", 0.1709, 0.4665, 0.6526], ["F", "2b", 0, 0.3018, 0.5], ["F", "4c", 0.0334, 0.6407, 0.8071], ["F", "4c", 0.165, 0.1168, 0.2006], ["F", "4c", 0.1689, 0.7992, 0.4988], ["F", "4c", 0.1699, 0.1541, 0.8053]], "relaxed_in": "r²SCAN", "before_relaxation": {"source": "a calculated one, made by putting other elements into a structure from the Materials Project or the Crystallography Open Database and relaxing it with the learned potential PET-OMat", "space_group": "P321", "cell": {"a": 5.305, "c": 7.436}, "sites": [["Pd", "1a", 0, 0, 0], ["Pt", "2d", "1/3", "2/3", 0.3459], ["F", "3f", 0.6402, 0, 0.5], ["F", "6g", 0.0617, 0.3429, 0.1908]]}}, "values": {"formation_energy_eV_per_atom": -1.387, "energy_above_hull_meV_per_atom": 79, "cohesive_energy_eV_per_atom": 3.33, "band_gap_eV": 0.19, "gap_is_direct": false, "least_direct_gap_eV": 0.23, "density_g_per_cm3": 6.73, "volume_Å3_per_atom": 13.73, "magnetic_order": "ferromagnetic", "kind_of_order_is_decided_in_this_method": null, "net_moment_μB_per_formula_unit": 1.0, "formation_energy_with_spin_orbit_eV_per_atom": -1.409, "band_gap_with_spin_orbit_eV": 0.19, "dimensions_of_bonding": 3, "is_polar": true, "nearest_neighbours_Å": {"Pt–F": 1.92, "Pd–F": 2.13}, "neighbours": {"Pd": "6 F (2 at 2.13, 2 at 2.29 and 2 at 2.32 Å) [PdF₆ trigonal prism]", "Pt": "6 F at 1.92 to 2.04 Å [PtF₆ octahedron]", "F1 and F4": "2 Pt at 2.01 to 2.04 Å (132 to 133° apart)", "F2, F3 and F5": "1 Pt at 1.92 to 1.93 Å and 1 Pd at 2.13 to 2.32 Å (Pt–F–Pd 132 to 145°)"}, "shortest_distances_of_other_pairs_Å": {"Pt–Pt": 3.7, "Pd–Pt": 3.83}, "lowest_mixture_of_other_formulas": [{"formula": "PdPtF6", "space_group": "R-3", "share_of_atoms": 0.667, "formation_energy_eV_per_atom": -1.524, "structure_is_from": "the Materials Project"}, {"formula": "PtF4", "space_group": "Fdd2", "share_of_atoms": 0.312, "formation_energy_eV_per_atom": -1.44, "structure_is_from": "the Materials Project"}, {"formula": "Pt", "share_of_atoms": 0.021}], "energy_above_that_mixture_meV_per_atom": 79}, "notes_on_the_results": {"notes": ["The crystal's relaxation began in space group P321 with 12 atoms in the primitive cell, and didn't keep that symmetry.", "Through its 6 F, Pd shares corners with 6 Pt. Through its 6 F, Pt shares corners with 3 Pd and 3 Pt (Pt–F–Pt 132 to 133°).", "The band gap is indirect, from the zone-boundary point k = (1, 0, 0) to Γ. Both edges of the gap belong to the minority spin. The least direct gap within one spin lies at Γ. Here k is in the reciprocal axes of the conventional cell.", "Spin–orbit coupling changes the gap by at most a third, and on average narrows the direct gaps by under a third of the least one, so the bands are taken not to be inverted by it.", "Without a U, the gap in r²SCAN of a compound with moments on an open d shell can be several times too narrow.", "The search for the ground state also went on from the structure and moments of another calculation of this crystal, which had ended lower than its usual starts, and whose times aren't counted here.", "Another kind of magnetic order may lie about as low."]}, "run_times": {"relaxation_and_ground_state": ["The learned potential PET-MAD, first guess at the structure, which DFT may not use (12 atoms): 14 s on 4 vCPUs (AMD EPYC).", "Our DFT code, r²SCAN single point, 9 runs: from 12 s (12 atoms, 240 k-points, light settings) to 1.9 min (12 atoms, 240 k-points, spin-polarised) on 4 vCPUs, summing to 7.0 min.", "Our DFT code, r²SCAN single point, 17 runs (spin-polarised): from 9 s (12 atoms, 144 k-points, light settings) to 1.9 min (24 atoms, 400 k-points) on 16 vCPUs (AMD EPYC), summing to 7.3 min.", "Our DFT code, r²SCAN relaxation, 4 runs (spin-polarised): from 20 s (12 atoms, 288 k-points, 7 steps) to 1.8 min (24 atoms, 120 k-points, 16 steps) on 16 vCPUs (AMD EPYC), summing to 4.4 min.", "Our DFT code, r²SCAN relaxation, 2 runs (spin-polarised): 1.8 min (12 atoms, 120 k-points, 4 steps) and 2.5 min (24 atoms, 60 k-points, 3 steps) on 4 vCPUs (Intel Xeon).", "Our DFT code, r²SCAN single point with band energies, 3 runs (12 atoms, spin-polarised): from 27 s (75 k-points, bands at 19 k-points) to 3.5 min (240 k-points, bands at 219 k-points) on 4 vCPUs (Intel Xeon), summing to 5.3 min.", "Our DFT code, r²SCAN+SOC single point with band energies, 2 runs (12 atoms, 75 k-points): 4.8 min (bands at 19 k-points) and 19 min (with a search for the band edges over many further k-points) on 4 vCPUs (Intel Xeon).", "Together these used 5.8 vCPU-hours."]}}